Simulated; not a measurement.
{"formula": "Cd4TeSe2S", "space_group": "I-42m", "property": "point defect", "of": {"defect": "Te vacancy"}, "method": {"name": "HSE06 supercell at one k-point, with the atoms held where r²SCAN+rVV10 left them after a search in PBEsol, and corrected for its size", "program": "VASP 6.6.1, with our DFT code for the band gap and the permittivities, and pydefect 0.10.1 for the correction", "known_error": "Seven anion vacancies' levels were 0.5 eV from measured ones on average."}, "notes": ["Charges from +2 to 0 were calculated, in a supercell of 48 atoms whose images lie 11.5 Å apart. There, at one mean-value k-point, away from Γ, VASP relaxed seven defect structures with PBEsol, and then, with r²SCAN+rVV10, the best at each charge that the defect held. A relaxation stops, often at its first step in the second functional, once it is predicted to gain under 4 meV more in the first or 8 meV in the second, and that gain is counted. One that runs out of steps may have up to 50 meV left. The size correction (after Kumagai and Oba) uses a static permittivity of 10.0.", "The remaining notes are on the crystal's structure and ground state.", "Without spin–orbit coupling, a narrow gap in r²SCAN+rVV10 of a compound of Sb, Te, Hg or Tl can be too wide as well as too narrow.", "With spin–orbit coupling a gap in r²SCAN+rVV10 is usually too narrow, so it needn't be nearer the real one than the gap without."], "caution": "Some of these results are doubtful; see the notes after them.", "structure": {"cell": {"a": 6.148, "c": 12.239}, "sites": [["Cd", "8i", 0.2318, 0.2318, 0.6266], ["Te", "2a", 0, 0, 0], ["Se", "4d", 0, 0.5, 0.25], ["S", "2b", 0, 0, 0.5]], "relaxed_in": "r²SCAN+rVV10", "starting_structure": "a calculated one from the Alexandria database"}, "values": {"host_band_gap_eV": 1.56, "stable_charges": [2, 0], "further_charges_may_be_stable": true, "transition_levels": [{"charges": "+2/0", "above_valence_band_eV": 1.23, "below_conduction_band_eV": 0.32}]}, "ground_state": {"method": "r²SCAN+rVV10", "program": "our DFT code", "energy_above_hull_meV_per_atom": 11, "magnetic_order": "none"}, "notes_on_the_results": {"notes": ["VASP then ran HSE06 on two of the defect's structures and on the perfect cell, with the atoms held. Those are the states that were stable in r²SCAN or might become so, and the hybrid hasn't tested any other charge. The valence-band top is the perfect cell's highest level, moved by r²SCAN's step from its k-point to the true top, and the gap of 1.6 eV is HSE06's by our DFT code. These values leave out spin–orbit coupling, which narrows the ground state's gap by 0.12 eV.", "As the Fermi level rises through the gap, the defect's charge goes from +2 to 0. (+2/0) lies 1.23 eV above the valence-band top and 0.32 eV below the conduction-band bottom. It takes more than one electron at once (negative U), and there the charge +1 lies 0.26 eV higher by a hydrogen-like estimate. No negative state was found to be stable in the gap.", "Counting from the valence-band top, the study from r²SCAN+rVV10's energies, in the same gap, has (+2/0) at 0.99 eV.", "At a charge of +2, its 4 nearest Cd (at first 2.80 Å away) move about 0.5 Å outwards. At a charge of 0, its 4 nearest Cd (at first 2.80 Å away) move by up to 0.3 Å outwards and 0.8 Å inwards.", "No run was made at a negative charge, since the search stops where PBEsol shows no level of the defect's own for more electrons, so such a state isn't ruled out."]}, "run_times": {"this_property": ["Our DFT code, r²SCAN single point, 2 runs (8 atoms): 5 s (36 k-points) and 15 s (200 k-points) on 4 vCPUs (AMD EPYC).", "Our DFT code, r²SCAN single point with band energies, 2 runs (8 atoms, 36 k-points): 4 s (bands at 3 k-points) and 19 s (bands at 49 k-points) on 4 vCPUs.", "Our DFT code, HSE06 single point (8 atoms, 75 k-points): 49 s on 16 vCPUs (AMD EPYC).", "Our DFT code, r²SCAN single point with band energies (8 atoms, 75 k-points, bands at 4 k-points): 10 s on 4 vCPUs (AMD EPYC).", "Our DFT code, r²SCAN DFPT Γ-point phonons, permittivity and Born charges with their ground state (8 atoms, 5×5×5 k-mesh, 7×7×7 k-mesh for the density and further k-points of its own for the field's response): 66 s on 16 vCPUs (AMD EPYC).", "pydefect, finite-size charge corrections, 6 runs: 2 to 3 s each on 4 vCPUs (AMD EPYC), summing to 14 s.", "Its runs, timed or not, include those on the perfect crystal, and the semilocal search for the defect's structures."]}}